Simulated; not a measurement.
{"formula": "K2PbNpO6", "space_group": "Fm-3m", "property": "band gap", "method": {"name": "HSE06, without phonons or spin–orbit coupling", "program": "dft", "known_error": "We have no test on such magnets, and in our tests on four magnetic dioxides of actinides HSE06 missed the measured gap by 0.3 eV on average."}, "notes": ["Whether the gap is direct is judged in the zone of the magnetic cell, which is twice as large as the crystal's primitive cell and folds its bands.", "Spin–orbit coupling, which is left out, splits a partly filled f shell, and may change this gap markedly.", "The remaining notes are on the crystal's structure and ground state.", "A partly filled 5f shell has several states in r²SCAN, and a calculation can end in one that is up to 0.1 eV per atom above the lowest, with another gap and another ranking of the magnetic orders.", "The ground state's moments on neptunium are the spins alone, without the orbital moments that spin–orbit coupling brings. The real moments on neptunium, and their order, may be quite different, or they may vanish.", "r²SCAN puts the filled 5f levels of neptunium too high and the empty ones too low, so the real gap may be much wider than r²SCAN's, as it was by 1.5 to 2 eV in our tests of three dioxides.", "r²SCAN can choose the wrong magnetic order, or give one to a crystal that really has none."], "values": {"band_gap_eV": 2.62, "gap_type": "direct", "least_direct_gap_eV": 2.62, "band_gap_with_spin_orbit_eV": null}, "structure": {"cell": {"a": 8.445}, "sites": [["K", "8c", 0.25, 0.25, 0.25], ["Pb", "4a", 0, 0, 0], ["Np", "4b", 0.5, 0.5, 0.5], ["O", "24e", 0.2569, 0, 0]], "relaxed_in": "r²SCAN", "starting_structure": "a calculated one from the Alexandria database"}, "ground_state": {"method": "r²SCAN", "program": "dft", "energy_above_hull_meV_per_atom": 4, "band_gap_eV": 1.38, "band_gap_with_spin_orbit_eV": 1.27, "magnetic_order": "antiferromagnetic"}, "notes_on_the_results": {"notes": ["HSE06 with spin–orbit coupling isn't set up here for magnets. The change that the coupling makes in r²SCAN would leave a gap of 2.51 eV, but what it does to this partly filled shell there needn't hold in HSE06."]}, "run_times": {"this_property": ["HSE06 single point, 2 runs (20 atoms, 32 k-points, spin-polarised): 2.3 to 2.5 min each on 16 vCPUs (Intel Xeon).", "PBEsol+U single point, 2 runs (20 atoms, 8 k-points, spin-polarised): 12 s each on 4 vCPUs (Intel Xeon).", "PBEsol+U search for the lowest filling of the orbitals (20 atoms, 8 k-points, spin-polarised, light settings): 9 s on 4 vCPUs (Intel Xeon).", "Together these used 80 vCPU-minutes."]}}